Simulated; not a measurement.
{"molecule": "W(CO)5(thf)", "what": "The cross section and rate for the ionisation of pentacarbonyl(tetrahydrofuran)tungsten by electrons, with its polarisability, in the gas", "formula": "C9H8O6W", "ligands": {"CO": "carbonyl", "thf": "tetrahydrofuran"}, "about": "Each species is calculated as one molecule in vacuum, in its lowest form found. Molecules are chosen to fill series, and some have never been made.", "series": ["The ions of W(CO)5L (L neutral), in the gas"], "method": {"structure": "The lowest form found of the neutral, a singlet, from starts that the learned potential OrbMol-v2 proposed. It was relaxed in ωB97X-D3(BJ), in PySCF.", "cross_section": "The binary-encounter-Bethe (BEB) model of Kim and Rudd (Phys. Rev. A 50, 3954), a formula with no fitted constant, on the binding and kinetic energies of Hartree–Fock orbitals from PySCF 2.15.1. Those are in def2-TZVP. The level with the largest share (100%) of the orbital that ωB97X-D3(BJ)'s ion lacks is moved to ωB97M-V's vertical ionisation energy, as is any that lies above that, and the others keep Hartree–Fock's energies, which are often too deep. The rates depend strongly on those levels, so they're rougher than the peak. It's the total over all the ions that a collision gives, but leaves out excitation followed by autoionisation. Orbitals of like energies are listed together. Atoms beyond Ne have that basis uncontracted, and SBKJC core potentials, after Huo and Kim (Chem. Phys. Lett. 319, 576). Ionisation from those cores is left out.", "on_G₀W₀'s_levels": "The same sum, on ωB97X-D3(BJ)'s orbitals in that basis, with their binding energies from PySCF's G₀W₀ (density-fitted, by analytic continuation), and with no level moved. Each estimates a band of the photoelectron spectrum, without spin–orbit coupling, though beyond about 20 eV a real band often breaks up into satellites. Levels that DFT puts deeper than 40 eV only keep DFT's energies, and are marked so. A level's make-up is Löwdin's, in the free atoms' orbitals.", "dipole_and_polarisability": "ωB97M-V without its VV10 term, in PySCF, with all electrons in x2c-TZVPPall and diffuse functions. The polarisability is the electronic part alone, from the dipole in small static fields."}, "checks_against_measurements": ["On 1 measured peak cross section of a transition metal's compound, BEB on Hartree–Fock's levels is off by 0.30 Å² (2.0%), but that is too few to judge. BEB on G₀W₀'s levels is off by 9.7%.", "The rates, and the cross sections away from the peak, aren't checked.", "On 23 measured first photoelectron bands of transition metals' compounds (mostly closed shells), G₀W₀ is off by a mean of 0.25 eV (2.6%) and at most 0.7 eV, which passes the limit of 5% that was set beforehand. Their deeper levels aren't checked.", "On 16 measured polarisabilities (of hydrides, halides, three metallocenes and OsO4), ωB97M-V is off by a mean of 0.31 Å³ (3.6%), which passes the limit of 6% that was set beforehand, as do its trends. It had no case like this one, so this counts as unchecked."], "doubts": ["Some of these results are doubtful; see the notes after them."], "vertical_ionisation_energy_eV": {"ωB97M-V": 7.14, "PBE0-D3(BJ)": 7.45, "r²SCAN-D4": 7.52, "B2GP-PLYP-D3(BJ)": 7.53}, "Hartree–Fock_orbitals_[binding_eV,kinetic_eV,electrons]": [[7.7, 41.8, 2, "moved to the ionisation energy"], [7.8, 40.8, 2], [8.1, 39.3, 2], [13.0, 49.7, 2], [14.0, 30.4, 2], [14.2, 38.8, 2], [14.6, 35.9, 2], [15.1, 48.2, 2], [15.6, 52.8, 4], [16.2, 50.5, 6], [16.6, 38.9, 2], [17.0, 51.8, 8], [17.3, 37.0, 2], [17.3, 49.5, 8], [17.6, 44.1, 4], [18.8, 50.3, 2], [20.0, 32.9, 2], [20.0, 40.6, 2], [20.7, 64.8, 2], [21.5, 69.5, 6], [22.4, 55.6, 2], [23.3, 39.2, 4], [28.3, 40.0, 2], [30.0, 40.4, 2], [39.0, 66.5, 2], [39.3, 76.6, 2], [40.6, 77.3, 8], [52.2, 48.8, 6], [92.1, 36.3, 2], [308.3, 436.1, 18], [561.4, 794.4, 12]], "BEB_cross_section_Å²": {"8 eV": 0.248, "10 eV": 1.53, "12 eV": 2.72, "15 eV": 4.35, "20 eV": 8.82, "30 eV": 17.8, "50 eV": 26.2, "70 eV": 28.8, "100 eV": 28.9, "200 eV": 24.1, "500 eV": 14.8, "1000 eV": 9.1}, "its_peak": {"eV": 86, "Å²": 29.2}, "BEB_rate_coefficient_for_Maxwellian_electrons_m³_per_s": {"kT = 2 eV": {"value": 1.5e-15, "with_the_methods'_highest_and_lowest_ionisation_energies": [1.4e-15, 1.5e-15]}, "kT = 3 eV": {"value": 8e-15, "with_the_methods'_highest_and_lowest_ionisation_energies": [7.5e-15, 8e-15]}, "kT = 5 eV": {"value": 3.9e-14, "with_the_methods'_highest_and_lowest_ionisation_energies": [3.8e-14, 3.9e-14]}, "kT = 10 eV": {"value": 1.9e-13, "with_the_methods'_highest_and_lowest_ionisation_energies": [1.8e-13, 1.9e-13]}}, "on_G₀W₀'s_levels": {"G₀W₀_levels_[binding_eV,kinetic_eV,electrons,make-up]": [[7.2, 44.9, 4, "60% W 5d, 26% O 2p"], [7.7, 43.0, 2, "59% W 5d, 26% O 2p"], [11.4, 53.6, 2, "57% O 2p, 24% H 1s"], [13.0, 44.9, 2, "65% C 2p"], [13.2, 30.7, 2, "52% C 2p, 46% H 1s"], [13.4, 53.1, 2, "35% C 2s, 30% O 2p"], [13.5, 39.6, 2, "65% C 2p"], [13.5, 48.8, 4, "40% C 2p, 29% O 2p"], [14.3, 51.8, 6, "51% O 2p, 30% C 2p"], [15.2, 38.3, 2, "47% C 2p, 25% O 2p"], [15.2, 49.6, 4, "44% O 2p, 29% C 2p"], [15.2, 53.2, 10, "65% O 2p, 30% C 2p"], [15.4, 49.1, 4, "57% O 2p, 34% C 2p"], [15.9, 33.2, 2, "55% C 2p, 23% H 1s"], [15.9, 55.3, 2, "45% O 2p, 20% C 2p"], [16.1, 44.0, 2, "40% C 2p, 36% O 2p"], [17.5, 60.6, 2, "43% O 2p"], [18.0, 44.7, 2, "34% O 2p, 31% C 2p"], [18.1, 31.6, 2, "56% C 2p, 20% O 2p"], [18.3, 68.9, 6, "53% O 2p"], [18.9, 51.3, 2, "29% C 2s, 24% O 2p"], [20.8, 38.8, 2, "31% C 2p, 28% C 2s"], [20.8, 41.8, 2, "33% C 2s, 28% H 1s"], [24.9, 41.5, 2, "52% C 2s, 21% H 1s"], [26.0, 42.0, 2, "53% C 2s"], [33.0, 72.0, 4, "57% O 2s"], [34.0, 78.5, 8, "58% O 2s"], [47.2, 49.1, 6, "96% W 5p", "DFT's"], [82.7, 37.0, 2, "93% W 5s", "DFT's"], [282.0, 435.5, 18, "99% C 1s", "DFT's"], [524.7, 793.7, 12, "100% O 1s", "DFT's"]], "BEB_cross_section_Å²": {"8 eV": 0.396, "10 eV": 1.73, "12 eV": 2.95, "15 eV": 5.2, "20 eV": 11.8, "30 eV": 22.3, "50 eV": 31.5, "70 eV": 34.1, "100 eV": 33.9, "200 eV": 27.9, "500 eV": 16.9, "1000 eV": 10.4}, "its_peak": {"eV": 82, "Å²": 34.4}, "BEB_rate_coefficient_for_Maxwellian_electrons_m³_per_s": {"kT = 2 eV": 1.8e-15, "kT = 3 eV": 9.7e-15, "kT = 5 eV": 4.9e-14, "kT = 10 eV": 2.3e-13}, "agreement": "Its first level, at 7.17 eV, is within 1% of ωB97M-V's vertical ionisation energy without its spin–orbit shift. Its peak is 18% above that on Hartree–Fock's levels, and its rate at kT = 3 eV is 21% above theirs."}, "in_ωB97M-V": {"dipole_moment_D": 7.74, "mean_polarisability_Å³": 26.7}, "atoms_in_ωB97X-D3(BJ)_Å": "W 0.000 0.000 0.000; C 1.942 0.317 0.138; O 3.080 0.501 0.221; C -0.088 1.502 -1.403; O -0.072 2.348 -2.175; C 0.200 -1.478 1.415; O 0.371 -2.289 2.207; C -0.293 1.383 1.494; O -0.403 2.159 2.329; C 0.368 -1.371 -1.490; O 0.627 -2.122 -2.316; C -4.325 -1.445 0.004; C -4.537 -0.012 -0.496; C -3.238 0.668 -0.086; O -2.240 -0.368 -0.165; C -2.844 -1.673 -0.278; H -4.963 -2.182 -0.503; H -4.522 -1.507 1.086; H -4.646 0.002 -1.593; H -5.420 0.475 -0.058; H -2.929 1.488 -0.750; H -3.268 1.042 0.952; H -2.660 -2.048 -1.298; H -2.350 -2.341 0.442", "notes_on_the_results": {"doubts": ["ωB97M-V lies 0.31 eV outside the other functionals' range for the vertical ionisation energy, so the main value is unsure. In smaller compounds of transition metals where it did so, CCSD(T) usually lay towards the others."]}, "run_times": ["ωB97X-D3(BJ) relaxations of a neutral species, with its vibrations, and its single points in four functionals and with spin–orbit coupling, and its ions at that structure, its Hartree–Fock orbitals and its dipole in small fields, in PySCF (24 atoms): 3,591 s on 16 vCPUs (AMD EPYC).", "ωB97X-D3(BJ) single points of a neutral and its cation, with the neutral's Hartree–Fock orbitals and G0W0 levels, in PySCF (24 atoms): 541 s on 32 vCPUs (Intel Xeon)."]}